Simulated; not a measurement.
{"step": "Al(CH3CH(CH2)CH3)I2* → AlI2* + CH3CH(CH2)CH3*", "abbreviations": {"CH3CH(CH2)CH3": "isobutyl, C4H9"}, "face": "Al₃Ta(110)", "about": "Part of a network of reactions for the thermal atomic layer deposition of Al3Ta on itself. The slab was cut from the crystal at rev-vdW-DF2's lattice (a = 3.846, c = 8.550 Å), and is 8.1 Å thick, with its lowest 57% of atoms held and Al outermost. In rev-vdW-DF2 it had the lowest surface energy of 23 endings of 9 low-index faces that aren't polar, each in its smallest cell, at chemical potentials midway between those of the film's equilibria with its two neighbouring solids. In rev-vdW-DF2's tests of this slab with Cl, CO and an adatom, a finer k-mesh than the energies' moved an energy of adsorption by up to 0.01 eV (0.7%), a wider cell (where the site was the same) by 0.01 eV (0.6%), and more held layers by 0.04 eV (2.3%), where the percentages are of those energies' mean size.", "method": "Plane-wave PAW DFT in our DFT code. rev-vdW-DF2 made the structures and vibrations, from starts that learned potentials proposed, and r²SCAN+rVV10, optB88-vdW and RPBE are single points on those structures. optB88-vdW is close kin to rev-vdW-DF2, so their agreement shows little, and RPBE has no dispersion, so it binds large fragments too weakly. A star marks what is adsorbed. Each fragment is alone in its cell on a clean face, where a film that grows is crowded and rough. Energies are electronic, with no zero-point energy unless they say so. The slab is Al66Ta18, with its lowest 48 atoms held, in a cell of 1.40 nm² by 27.5 Å, with a dipole correction. Its k-mesh is 2×2 shifted for structures and 3×3 for energies, which are extrapolated from a Gaussian smearing of 0.2 eV. Each energy had a search for lower electronic states. rev-vdW-DF2's also tested for a magnet, and the other methods have spin only where it found one. Wavenumbers are with the slab held still, so by the reduced mass the stretch of a bond to one of its atoms is too low, by up to about half where that atom is much the lighter. Reactants and products are each at their lowest found, and apart, from runs that aren't among those timed here. Free molecules and solids were relaxed in rev-vdW-DF2 too, in cells and meshes of their own, and each method has one cutoff for them and the slab. Atoms count as bonded within 1.22 times the sum of their covalent radii plus 0.1 Å, and hollows of different stacking aren't told apart.", "search": "The learned potential PET-MAD began 18 scans and 40 guesses with the bonds half made, and refined the lowest, which it also tried at 24 other places. Another learned potential climbed from 32 copies of the lowest tops. DFT tried 5 of the lowest paths, and a lower one may exist. Moves between sites and conformers are taken to be faster than the step. One calculator jumped between all these structures, which is the likely cause of any warning on its trajectory's energy.", "known_errors": ["Against 15 barriers of small molecules on Ru, Rh, Ir and NiAl, derived from measurements (three are those of functionals that match molecular beams, one of them RPBE), the mean absolute error was 0.41 eV (46% of the mean size) in rev-vdW-DF2, 0.50 (55%) in r²SCAN+rVV10, 0.35 (39%) in optB88-vdW and 0.16 (18%) in RPBE. On average rev-vdW-DF2 put the 7 from the gas 0.56 eV (77%) too low, the 5 splittings on the surface 0.29 eV (31%) too low and the 3 recombinations 0.28 eV (22%) too high. In rev-vdW-DF2, 29 differences between them of over 0.2 eV (0.87 on average) were 58% off, and 86% had the right sign. So rev-vdW-DF2 missed our pass mark (0.2 eV and 25%, with differences under 50% off and 85% right in sign). RPBE met it. Trends between faces are barely tested. No measured case had a halogen, a precursor or a large ligand, or was on Mo or a silicide.", "In all 26 whole reactions that were checked against tabulated enthalpies (of metal halides, carbonyls and RuO₄), all four methods put the way from the gaseous precursor to the film too far uphill, by a mean 1.6 to 1.9 eV a molecule (47% to 57% of the mean size). Their spread doesn't show this error, and how it's shared among the steps is unknown.", "A random 162 steps were searched again on PET-MAD alone, about three times as hard and from another seed. In rev-vdW-DF2 its top was over 0.1 eV lower (about 14% of a typical barrier) in 24, and that much higher in 11. Only 10 of the lower ones were converged saddles that lead to the products, and those were at most 0.5 eV lower.", "As a test of the program alone, VASP made r²SCAN+rVV10 single points on the same structures for 1099 steps of smaller fragments without spin. Its barriers differed from our DFT code's by a mean 0.004 eV (0.6% of their mean size), and by at most 0.03."], "outcome": "In DFT a rough band between a minimum of the reactants and one of the products showed no saddle above both, so the top is the highest minimum on it.", "top_above_the_reactants_eV": {"rev-vdW-DF2": 0.29, "r²SCAN+rVV10": 0.32, "optB88-vdW": 0.31, "RPBE": 0.26, "range": "0.06 eV, 20% of their mean size (0.03 eV without RPBE)"}, "top_above_the_free_molecule_eV": {"rev-vdW-DF2": -2.04, "r²SCAN+rVV10": -2.1, "optB88-vdW": -2.04, "RPBE": -0.71, "range": "1.39 eV, 81% of their mean size (0.06 eV without RPBE)", "signs": "agree"}, "reaction_energy_eV": {"rev-vdW-DF2": 0.46, "r²SCAN+rVV10": 0.52, "optB88-vdW": 0.47, "RPBE": 0.19, "range": "0.33 eV, 80% of their mean size (0.06 eV without RPBE)", "signs": "agree"}, "rates": {"about": "By transition-state theory, at kT/h over the highest in free energy of the top and the two sides, with no tunnelling, diffusion or count of equivalent paths. Where two fragments meet, a constant is per site, and is to be multiplied by both coverages. The adsorbate's atoms vibrate harmonically on a rigid slab, with imaginary modes and those under 50 cm⁻¹ raised to that, which understates the entropy of what is loosely bound.", "°C": [200, 300, 400], "forward": {"rev-vdW-DF2_zero_point_change_to_the_top_eV": -0.01, "rev-vdW-DF2_prefactor_over_the_top_at_300_°C_per_s": "2.6e+13", "log10_rate_constant_per_s": {"rev-vdW-DF2": [8.8, 9.7, 10.4], "r²SCAN+rVV10": [8.1, 9.2, 9.9], "optB88-vdW": [8.6, 9.6, 10.3], "RPBE": [10.6, 11.2, 11.6], "range": [2.5, 2.0, 1.7], "range_without_RPBE": [0.7, 0.5, 0.5]}}, "backward": {"rev-vdW-DF2_zero_point_change_to_the_top_eV": 0.0, "rev-vdW-DF2_prefactor_over_the_top_at_300_°C_per_s": "7.1e+12", "log10_rate_constant_per_s": {"rev-vdW-DF2": [13.0, 13.1, 13.1], "r²SCAN+rVV10": [13.0, 13.1, 13.1], "optB88-vdW": [13.0, 13.1, 13.1], "RPBE": [12.0, 12.2, 12.4], "range": [1.0, 0.9, 0.7], "range_without_RPBE": [0.0, 0.0, 0.0]}}, "from_the_gas": {"about": "Of an ideal gas that is trapped at every collision, and then either leaves or takes this step, on 15 sites a nm².", "collisions_per_site_and_s_at_10_Pa": [4400.0, 4000.0, 3700.0], "log10_chance_per_collision": {"rev-vdW-DF2": [0.0, 0.0, 0.0], "r²SCAN+rVV10": [0.0, 0.0, 0.0], "optB88-vdW": [0.0, 0.0, 0.0], "RPBE": [0.0, -0.1, -0.3], "range": [0.0, 0.1, 0.3], "range_without_RPBE": [0.0, 0.0, 0.0]}}}, "in_rev-vdW-DF2": {"apart": {"Al(CH3CH(CH2)CH3)I2*": "Al to 4 Al and 1 Ta; I to 1 Al (×2)", "AlI2*": "Al to 4 Al and 1 Ta; I to 1 Al (×2)", "CH3CH(CH2)CH3*": "C to 1 Al"}, "along_the_path": {"before": {"eV_against_the_top_on_the_structures_mesh": -0.01, "parting_Al1–C2_Å": 2.34, "bonded": "Al to 3 Al and 1 Ta; C to 1 Al; I to 1 Al (×2)"}, "top": {"eV_against_the_top_on_the_structures_mesh": 0.0, "parting_Al1–C2_Å": 2.88, "bonded": "Al to 4 Al and 1 Ta; C to 1 Al; I to 1 Al (×2)"}, "after": {"eV_against_the_top_on_the_structures_mesh": 0.0, "parting_Al1–C2_Å": 2.88, "bonded": "Al to 4 Al and 1 Ta; C to 1 Al; I to 1 Al (×2)"}}, "at_the_top": {"bonds_to_the_slab_Å": {"Al1–Ta(s)": [2.63], "Al1–Al(s)": [2.87, 2.88, 2.94, 3.01], "C2–Al(s)": [2.06], "I15–Al(s)": [2.92], "I16–Al(s)": [3.23]}, "own_bonds_Å": {"C2–C5": 1.54, "C5–C7": 1.53, "C5–C11": 1.53, "Al1–I15": 2.67, "Al1–I16": 2.62}, "bader_charge_e": -1.13, "bader_charges_e": {"Al1": 1.03, "C2": -0.68, "C5": 0.08, "C7": 0.01, "C11": 0.02, "I15": -0.71, "I16": -0.68}, "work_function_eV": {"clean": 4.01, "with_it": 4.22}, "d_band_centre_of_the_bonded_atoms_when_clean_eV": 0.47, "largest_move_of_a_slab_atom_Å": 0.3, "wavenumbers_cm-1": "21 24 37 41 50 59 67 79 94 104 136 167 237 241 284 292 325 371 398 513 609 791 894 924 936 991 1039 1144 1150 1193 1301 1308 1342 1357 1368 1422 1434 1445 1447 2854 2864 2900 2903 2923 2964 2984 2989 2993", "structure_Å": "Al1 0.00 0.00 1.40; C2 1.81 -2.04 2.33; H3 2.72 -1.43 2.45; H4 1.06 -1.55 2.98; C5 2.05 -3.45 2.94; H6 2.70 -4.01 2.24; C7 0.74 -4.22 3.09; H8 0.92 -5.24 3.46; H9 0.06 -3.72 3.80; H10 0.20 -4.30 2.13; C11 2.78 -3.35 4.28; H12 2.98 -4.35 4.69; H13 2.18 -2.79 5.01; H14 3.75 -2.83 4.16; I15 1.28 1.78 2.93; I16 -1.89 -0.97 2.94; Ta(s) 0.10 0.04 -1.23; Al(s) 1.52 -2.17 0.29; Al(s) -1.28 2.21 -0.05; Al(s) -1.29 -2.14 -0.02; Al(s) 1.53 2.23 0.06"}}, "notes": ["Another path has a saddle in rev-vdW-DF2, at +0.21 eV from this top.", "No barrier was sought between the gas and its adsorbed state.", "In rev-vdW-DF2, r²SCAN+rVV10, optB88-vdW the top lies below the reactants or the products, so the barrier is only the rise to the higher of those."], "run_times": ["a search for a fragment's poses with the learned potential PET-MAD (100 atoms): 778 s on 16 vCPUs (Intel Xeon).", "a search for a step's saddles with the learned potential PET-MAD (100 atoms): 1,485 s on 16 vCPUs (Intel Xeon).", "rev-vdW-DF2 search for a saddle and its ends in our DFT code, with the learned potential PET-MAD choosing the steps, 2 runs (100 atoms): 1,256 to 2,201 s each on 16 vCPUs (AMD EPYC, Intel Xeon).", "rev-vdW-DF2 relaxation of a slab in our DFT code (84 atoms): 35 s on 16 vCPUs (AMD EPYC).", "rev-vdW-DF2 single point on a slab in our DFT code, with a search for lower electronic states, 3 runs (84 to 100 atoms): 17 to 277 s each on 16 vCPUs (AMD EPYC).", "r²SCAN+rVV10 single point on a slab in our DFT code, with a search for lower electronic states, 2 runs (84 to 100 atoms): 101 to 173 s each on 16 vCPUs (AMD EPYC).", "optB88-vdW single point on a slab in our DFT code, with a search for lower electronic states, 2 runs (84 to 100 atoms): 38 to 61 s each on 16 vCPUs (AMD EPYC).", "RPBE single point on a slab in our DFT code, with a search for lower electronic states, 2 runs (84 to 100 atoms): 43 to 53 s each on 16 vCPUs (AMD EPYC).", "searches for saddles and their ends with a learned potential, and not DFT (100 atoms): 33 s on one shared H100.", "rev-vdW-DF2 force constants of an adsorbate by finite differences in our DFT code, 3 runs (100 atoms): 557 to 1,435 s each on 16 vCPUs (AMD EPYC)."]}